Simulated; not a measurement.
{"formula": "Na2SiAs2", "space_group": "Ibam", "property": "band gap under pressure", "method": {"name": "r²SCAN, from cells of slightly less and more volume with the shape and atoms relaxed, at 0 K", "program": "dft", "known_error": "In our tests of r²SCAN on nine mostly stiff crystals without moments, the gap's dE/d ln V was on average 1.0 eV from the measured one and its dE/dP 7 meV per GPa, though a soft crystal's error per GPa can be many times that."}, "caution": "Some of these results are doubtful; see the notes after them.", "structure": {"cell": {"a": 6.464, "b": 11.812, "c": 6.253}, "sites": [["Na", "8j", 0.1551, 0.3598, 0], ["Si", "4a", 0, 0, 0.25], ["As", "8j", 0.1894, 0.1094, 0]], "relaxed_in": "r²SCAN", "starting_structure": "a calculated one, made by putting other elements into a structure from the Materials Project or the Crystallography Open Database and relaxing it with the learned potential PET-OMat"}, "values": {"gap_slope_with_pressure_meV_per_GPa": 0.5, "gap_slope_with_log_volume_eV": -0.02, "least_direct_gap_slope_with_log_volume_eV": 0.56, "hydrostatic_bulk_modulus_GPa": 29.8}, "ground_state": {"method": "r²SCAN", "program": "dft", "energy_above_hull_meV_per_atom": 0, "band_gap_eV": 0.95, "magnetic_order": "none"}, "notes_on_the_results": {"notes": ["With 2% less and more volume (steps of 0.02 in ln V), and the shape and atoms relaxed, the pressure changes by +0.62 and −0.57 GPa, which is a bulk modulus of 29.8 GPa. Each 1% of volume changes a by 0.50%, b by 0.20% and c by 0.30%.", "The r²SCAN gap changes by 0 meV when squeezed and by 0 meV when stretched, so dE/d ln V is −0.02 eV and dE/dP is 0.5 meV per GPa.", "The least direct gap changes by −12 meV when squeezed and by +11 meV when stretched, so its dE/d ln V is 0.56 eV and its dE/dP is −18.9 meV per GPa.", "A slope of under 1 eV in the volume is within the method's error, so even its sign is unsure.", "The remaining notes are on the crystal's structure and ground state.", "At its size, the gap in r²SCAN is typically 20 to 40% too narrow, by our tests, and can be under half the real one."]}, "run_times": {"this_property": ["r²SCAN relaxation in a fixed cell, 6 runs (10 atoms, 180 k-points): from 5 s (1 step) to 24 s (4 steps) on 16 vCPUs (Intel Xeon), summing to 87 s.", "r²SCAN single point with band energies, 3 runs (10 atoms, 96 k-points, bands at 49 k-points): 34 to 36 s each on 4 vCPUs (Intel Xeon), summing to 1.8 min.", "Together these used 30 vCPU-minutes."]}}